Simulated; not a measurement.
{"formula": "HfTi2Ni4Sb4", "space_group": "I-42m", "property": "infrared spectrum", "method": {"name": "r²SCAN, from the harmonic vibrations at Γ and the Born charges", "program": "dft", "known_error": "In our tests of r²SCAN on 200 measured infrared and Raman lines of 41 crystals, half of the frequencies were within 1.6% and nine in ten within 7%, soft ones worst, but no intensity was compared with a measurement."}, "notes": ["By symmetry, the optical modes are 3A1 + 2B1, seen in Raman spectra alone; 5B2 + 9E, seen in both Raman and infrared spectra; and 2A2, seen in neither.", "Only a few kinds of bond are examined in naming a mode's motion, so it may also stretch others.", "The lines are at their harmonic, transverse frequencies. Stability away from Γ wasn't calculated. Intensities are areas, averaged over directions and for a mole of the formula as it's written. A relative one has the largest as 100, and is null where symmetry forbids the line. Brackets give the direction of the field that is absorbed. Only the main shares of the kinetic energy are given.", "The values leave out spin–orbit coupling."], "caution": "The crystal's structure or ground state is in some doubt; see the notes after the results.", "structure": {"cell": {"a": 5.94, "c": 11.722}, "sites": [["Hf", "2a", 0, 0, 0], ["Ti", "4d", 0, 0.5, 0.25], ["Ni", "8i", 0.2403, 0.2403, 0.1323], ["Sb", "4c", 0, 0.5, 0], ["Sb", "4e", 0, 0, 0.263]], "relaxed_in": "r²SCAN", "starting_structure": "a calculated one from the Open Quantum Materials Database"}, "values": {"infrared_active_lines": 14, "strongest_line_cm-1": 259, "its_intensity_km_per_mol": 1119, "total_intensity_km_per_mol": 3359, "highest_polar_longitudinal_frequency_cm-1": 288, "lines": [{"frequency_cm-1": 103, "symmetry": "E (⊥ c)", "relative_intensity": 0, "raman_active": true, "kinetic_energy": "Sb 77%, Hf 18%"}, {"frequency_cm-1": 115, "symmetry": "E (⊥ c)", "relative_intensity": 0, "raman_active": true, "kinetic_energy": "Sb 66%, Hf 18%"}, {"frequency_cm-1": 115, "symmetry": "B2 (∥ c)", "relative_intensity": 0, "raman_active": true, "kinetic_energy": "Sb 49%, Hf 37%"}, {"frequency_cm-1": 126, "symmetry": "A1", "relative_intensity": null, "raman_active": true, "kinetic_energy": "Sb 87%"}, {"frequency_cm-1": 134, "symmetry": "E (⊥ c)", "relative_intensity": 0, "raman_active": true, "kinetic_energy": "Sb 68%"}, {"frequency_cm-1": 145, "symmetry": "A2", "relative_intensity": null, "raman_active": false, "kinetic_energy": "Sb 77%, Ni 23%"}, {"frequency_cm-1": 167, "symmetry": "B2 (∥ c)", "relative_intensity": 0, "raman_active": true, "kinetic_energy": "Sb 54%, Hf 40%"}, {"frequency_cm-1": 170, "symmetry": "E (⊥ c)", "relative_intensity": 29, "raman_active": true, "kinetic_energy": "Ni 52%, Sb 21%, Hf 19%"}, {"frequency_cm-1": 185, "symmetry": "B1", "relative_intensity": null, "raman_active": true, "kinetic_energy": "Ni 99%", "motion": "stretches Ni–Sb"}, {"frequency_cm-1": 192, "symmetry": "E (⊥ c)", "relative_intensity": 0, "raman_active": true, "kinetic_energy": "Ni 59%, Ti 22%, Sb 18%", "motion": "stretches Ni–Sb"}, {"frequency_cm-1": 215, "symmetry": "E (⊥ c)", "relative_intensity": 5, "raman_active": true, "kinetic_energy": "Sb 45%, Ni 34%", "motion": "stretches Ni–Sb"}, {"frequency_cm-1": 219, "symmetry": "A2", "relative_intensity": null, "raman_active": false, "kinetic_energy": "Ni 77%, Sb 23%", "motion": "stretches Ni–Sb"}, {"frequency_cm-1": 223, "symmetry": "B2 (∥ c)", "relative_intensity": 18, "raman_active": true, "kinetic_energy": "Ni 58%, Sb 32%", "motion": "stretches Ni–Sb"}, {"frequency_cm-1": 230, "symmetry": "A1", "relative_intensity": null, "raman_active": true, "kinetic_energy": "Ni 97%", "motion": "stretches Ni–Sb"}, {"frequency_cm-1": 246, "symmetry": "B1", "relative_intensity": null, "raman_active": true, "kinetic_energy": "Ti 99%"}, {"frequency_cm-1": 247, "symmetry": "B2 (∥ c)", "relative_intensity": 22, "raman_active": true, "kinetic_energy": "Ni 92%", "motion": "stretches Ni–Sb"}, {"frequency_cm-1": 250, "symmetry": "E (⊥ c)", "relative_intensity": 59, "raman_active": true, "kinetic_energy": "Ti 64%, Sb 18%, Ni 17%"}, {"frequency_cm-1": 259, "symmetry": "E (⊥ c)", "relative_intensity": 100, "raman_active": true, "kinetic_energy": "Ni 66%, Ti 20%", "motion": "stretches Ni–Sb"}, {"frequency_cm-1": 259, "symmetry": "A1", "relative_intensity": null, "raman_active": true, "kinetic_energy": "Ni 90%", "motion": "stretches Ni–Sb"}, {"frequency_cm-1": 268, "symmetry": "B2 (∥ c)", "relative_intensity": 58, "raman_active": true, "kinetic_energy": "Ti 65%, Ni 22%"}, {"frequency_cm-1": 272, "symmetry": "E (⊥ c)", "relative_intensity": 7, "raman_active": true, "kinetic_energy": "Ti 47%, Sb 28%, Ni 24%"}]}, "ground_state": {"method": "r²SCAN", "program": "dft", "energy_above_hull_meV_per_atom": 6, "magnetic_order": "none"}, "notes_on_the_results": {"notes": ["The Born charges, as means over directions and each element's atoms, are 2.82 for Hf, 2.57 for Ti, −3.30 for Ni and 1.32 for Sb. A line's dipole needn't follow from the mean Born charges, since their principal values run from 0.78 to 1.61 for Sb.", "The remaining notes are on the crystal's structure and ground state.", "Without spin–orbit coupling, a narrow gap in r²SCAN of a compound of Sb, Te, Hg or Tl can be too wide as well as too narrow."]}, "run_times": {"this_property": ["r²SCAN DFPT Γ-point phonons, permittivity and Born charges with their ground state (11 atoms, 147 k-points, further k-points of its own for the field's response): 73 s on 16 vCPUs (Intel Xeon)."]}}